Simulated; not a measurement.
{"fragment": "CH4", "formula": "CH4", "face": "Ir(111)", "about": "Part of a network of reactions for the thermal atomic layer deposition of Ir on itself. The slab was cut from the crystal at rev-vdW-DF2's lattice (a = 3.859 Å), and is 11.1 Å thick, with its lowest 67% of atoms held. In rev-vdW-DF2's tests of this slab with Cl, CO and an adatom, a finer k-mesh than the energies' moved an energy of adsorption by up to 0.02 eV (1.0%), a wider cell (where the site was the same) by 0.05 eV (2.3%), and more held layers by 0.06 eV (2.9%), where the percentages are of those energies' mean size.", "method": "Plane-wave PAW DFT. rev-vdW-DF2 made the structures and vibrations, from starts that learned potentials proposed, and r²SCAN+rVV10, optB88-vdW and RPBE are single points on those structures. optB88-vdW is close kin to rev-vdW-DF2, so their agreement shows little, and RPBE has no dispersion, so it binds large fragments too weakly. A star marks what is adsorbed. Each fragment is alone in its cell on a clean face, where a film that grows is crowded and rough. Energies are electronic, with no zero-point energy unless they say so. The slab is Ir96, with its lowest 64 atoms held, in a cell of 1.03 nm² by 30 Å, with a dipole correction. Its k-mesh is 2×2 shifted for structures and 3×3 shifted for energies, which are extrapolated from a Gaussian smearing of 0.2 eV. Each energy had a search for lower electronic states. rev-vdW-DF2's also tested for a magnet, and the other methods have spin only where it found one. Free molecules and solids were relaxed in rev-vdW-DF2 too, in cells and meshes of their own, and each method has one cutoff for them and the slab. Atoms count as bonded within 1.22 times the sum of their covalent radii plus 0.1 Å, and hollows of different stacking aren't told apart. Wavenumbers are with the slab held still, so by the reduced mass the stretch of a bond to one of its atoms is too low, by up to about half where that atom is much the lighter.", "search": "The learned potential PET-MAD relaxed 32 starts, which were made by docking it at random sites. It then tried 16 changes to the lowest. Another learned potential relaxed 96 more starts. DFT relaxed 5 of the proposed structures.", "known_errors": ["Against 9 binding energies of H, O and small molecules on Ru, Rh and Ir, derived from measurements, the mean absolute error was 0.33 eV (29% of the mean size) in rev-vdW-DF2, 0.49 (43%) in r²SCAN+rVV10, 0.33 (29%) in optB88-vdW and 0.29 (25%) in RPBE. In rev-vdW-DF2, all of them were too strong. RPBE's error is mostly that of NH₃ and two alkanes, which it binds too weakly or not at all. In rev-vdW-DF2, 7 differences between them of over 0.2 eV (0.61 on average) were 25% off, and 100% had the right sign. So rev-vdW-DF2 missed our pass mark (0.2 eV and 25%, with differences under 50% off and 85% right in sign). Trends between faces are barely tested. No measured case had a halogen, a precursor or a large ligand, or was on Mo or a compound.", "A random 75 early fragments were searched again, about three times as hard and from another seed. In rev-vdW-DF2 that found a state over 0.1 eV lower (3% of a mean formation energy) in 6 of them, by at most 0.8 eV. The larger ones among them had had about 50 to 65 starts on PET-MAD, where later ones have 112."], "adsorption_energy_eV": {"reaction": "CH4(g) → CH4*", "rev-vdW-DF2": -0.14, "r²SCAN+rVV10": -0.19, "optB88-vdW": -0.18, "RPBE": 0.09, "range": "0.28 eV, 187% of their mean size (0.05 eV without RPBE)", "signs": "differ, but only by RPBE's"}, "desorption": {"about": "Whole, by detailed balance with an ideal gas, assuming that every collision sticks with no barrier, on 15 sites a nm². It may react sooner. The adsorbate's atoms vibrate harmonically on a rigid slab, with imaginary modes and those under 50 cm⁻¹ raised to that, which understates the entropy of what is loosely bound.", "°C": [200, 300, 400], "rev-vdW-DF2_zero_point_change_on_adsorbing_eV": 0.02, "free_energy_of_adsorption_at_10_Pa_eV": {"rev-vdW-DF2": [0.67, 0.82, 0.97], "r²SCAN+rVV10": [0.62, 0.77, 0.92], "optB88-vdW": [0.63, 0.78, 0.93]}, "log10_rate_constant_per_s": {"rev-vdW-DF2": [11.4, 11.5, 11.5], "r²SCAN+rVV10": [10.9, 11.0, 11.1], "optB88-vdW": [11.0, 11.1, 11.2], "range": [0.5, 0.5, 0.4]}, "unbound_at_this_structure_or_too_weakly_bound_for_a_rate_in": ["RPBE"]}, "in_rev-vdW-DF2": {"bonded": "no bond to the slab", "bonds_to_the_slab_Å": "none, and the nearest contact is 3.02 Å", "own_bonds_Å": {"C1–H2": 1.1, "C1–H3": 1.1, "C1–H4": 1.1, "C1–H5": 1.1}, "bader_charge_e": -0.01, "bader_charges_e": {"C1": -0.01, "H2": 0.01, "H3": -0.01, "H4": -0.0, "H5": -0.0}, "work_function_eV": {"clean": 5.75, "with_it": 5.66}, "largest_move_of_a_slab_atom_Å": 0.0, "wavenumbers_cm-1": "12 40 45 80 93 107 1275 1284 1285 1492 1496 2931 3022 3046 3053", "structure_Å": "C1 0.00 0.00 3.60; H2 0.20 -0.15 4.67; H3 0.83 -0.42 3.01; H4 -0.93 -0.50 3.32; H5 -0.09 1.07 3.39"}, "run_times": ["a search for a fragment's poses with the learned potential PET-MAD (101 atoms): 83 s on 16 vCPUs (AMD EPYC).", "relaxations with a learned potential, and not DFT (101 atoms): 6 s on one shared H100.", "rev-vdW-DF2 relaxation of a slab, 6 runs (96 to 101 atoms): 58 to 259 s each on 16 vCPUs (AMD EPYC, Intel Xeon).", "rev-vdW-DF2 single point on a slab, with a search for lower electronic states, 3 runs (96 to 101 atoms): 37 to 586 s each on 16 vCPUs (AMD EPYC).", "r²SCAN+rVV10 single point on a slab, with a search for lower electronic states, 2 runs (96 to 101 atoms): 276 to 329 s each on 16 vCPUs (AMD EPYC).", "optB88-vdW single point on a slab, with a search for lower electronic states, 2 runs (96 to 101 atoms): 70 to 95 s each on 16 vCPUs (AMD EPYC).", "RPBE single point on a slab, with a search for lower electronic states, 2 runs (96 to 101 atoms): 52 to 79 s each on 16 vCPUs (AMD EPYC).", "rev-vdW-DF2 force constants of an adsorbate by finite differences in the DFT code (101 atoms): 779 s on 16 vCPUs (AMD EPYC)."]}